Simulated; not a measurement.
{"reaction": "ReCl5 → ReCl4 + Cl", "what": "Loss of Cl from rhenium pentachloride as a radical, in the gas", "about": "Each species is calculated as one uncharged molecule in vacuum, in its lowest form found, whatever its form in a real solid, liquid or vapour. Molecules are chosen to fill series, and some have never been made.", "series": ["Loss of Cl from MCl5 as a radical, in the gas", "Loss of X from ReX5 as a radical, in the gas", "Loss of Cl from ReClₙ as a radical, in the gas"], "method": {"program": "The DFT code, in Gaussian basis sets, with all electrons and scalar relativity (X2C).", "structures": "Shapes, conformers and spins were searched with the learned potential OrbMol-v2. The lowest few of each spin were then relaxed in PBE0-D3(BJ), which also gave the harmonic vibrations. That used x2c-TZVPPall on C and H, and the energies' basis on other atoms.", "energies": "Single points on those structures, each with a search for lower electronic states, in x2c-TZVPPall (quadruple zeta from K on) with added diffuse functions, and with no counterpoise correction. Open shells are unrestricted, and so is a singlet where that lowers it. Each species has the spin that is lowest in ωB97M-V, which is the main method. ωB97M(2) is a double hybrid. Its second-order term can fail badly for a partly filled d shell, above all in the first row.", "CCSD(T)": "On restricted Hartree–Fock orbitals, in x2c-TZVPPall, plus MP2's change on going to x2c-QZVPPall with added diffuse functions. Hf to Hg instead have cc-pwCVTZ-PP and cc-pwCVQZ-PP, with core potentials. The valence is correlated, with any shells just under it, and the rest is frozen. It isn't extrapolated to a complete basis.", "thermal_terms": "An ideal gas at 1 bar, of rigid rotors with PBE0-D3(BJ)'s unscaled harmonic vibrations. The entropy of modes under about 100 cm⁻¹ is damped by Grimme's formula. Only one conformer counts, so entropies and free energies of floppy molecules are rough. All the methods share these terms, and the spin–orbit shift.", "charges_and_bond_orders": "Intrinsic charges and spin populations come from the DFT code's own form of intrinsic atomic orbitals, and bond orders are Wiberg–Mayer indices in similar orbitals.", "spin_orbit_coupling": "Its shift is that of self-consistent two-component PBE0, in a triple-zeta basis with spin–orbit core potentials on heavy atoms. A light degenerate radical has its first-order lowering instead, and a free F, Cl or Br atom has its hydride's shift plus that lowering (an atom's from the DFT code's built-in PBE atom)."}, "check_against_measurements": "On 30 measured transition metals' bond enthalpies (nearly all to F, Cl or methyl, and none of them to Zr or Hf), ωB97M-V is off by a mean of 18 kJ/mol (4.8%), and passes the marks that were set beforehand. Its changes between like molecules are 23% off, and 47 of the 49 clear ones have the right sign. The other methods' mean errors are PBE0-D3(BJ) 3.7%, r²SCAN-D4 6.2%, ωB97M(2) 5.3%, CCSD(T) 3.8% on 25. CCSD(T)'s leaves out 1 case with a free Cu atom or opposed spins, withheld by a rule made after this check showed that such values can be far off.", "check_of_the_search": "Of 139 random reactions that were searched again, with 2.5 times the effort and other random starts, 0 of 263 species and 2 of 32 saddles came out over 4 kJ/mol lower. The largest fall in a barrier was 41 kJ/mol (13%). The reaction enthalpies moved by a mean of 0.1 kJ/mol (0.04%). That leaves out 1 whose repeat hadn't ended.", "doubts": ["Some of these results are doubtful; see the notes after them."], "products_less_reactants": {"enthalpy_at_298_K_kJ_per_mol": {"ωB97M-V": 248.6, "PBE0-D3(BJ)": 263.7, "r²SCAN-D4": 281.8, "ωB97M(2)": 264.6, "CCSD(T)": 253.7}, "agreement": "The 5 values agree on its sign. They span 33 kJ/mol, or 13% of ωB97M-V's.", "its_parts_kJ_per_mol": {"ωB97M-V electronic energy": 259.8, "spin–orbit shift": -8.9, "PBE0-D3(BJ) zero-point energy": -5.3, "heating to 298 K": 3.0}, "PBE0-D3(BJ)_entropy_at_298_K_J_per_mol_K": 148, "ωB97M-V_Gibbs_energy_at_1_bar_kJ_per_mol": {"298 K": 204, "500 K": 176, "700 K": 148}, "D3(BJ)_dispersion's_part_of_PBE0's_value_kJ_per_mol": 10.8}, "the_broken_bond_in_PBE0-D3(BJ)": {"ligand": "Cl", "distances_Å": {"Re–Cl": 2.298}, "bond_order": 0.79, "relaxed_force_constant_N_per_m": 221, "ligand's_intrinsic_charge_e": -0.36, "ligand's_Bader_charge_e": -0.47, "electronic_energy_to_part_the_unrelaxed_fragments_kJ_per_mol": 373, "their_relaxation_afterwards_kJ_per_mol": {"the rest": -98, "the ligand": 0}}, "ceilings_on_the_rate": {"method": "A rough ceiling, as no path was searched: the equilibrium constant, times the rate at which the two products would rejoin if every collision of hard spheres 5 Å across did so, and at most kT/h. A barrier to rejoining, a change of spin or the need to line up makes the real rate lower, perhaps by powers of ten. It's the forward rate alone, in the high-pressure limit, so a small molecule at a reactor's pressure can be far slower, and a surface far faster. The rates aren't checked against measurements, and an error of 10 kJ/mol changes one 8-fold at 300 °C. The methods share their entropies, whose error can be tenfold too, and isn't in the spread.", "200 °C": {"log10_of_the_rate_per_s": {"ωB97M-V": -10.0, "PBE0-D3(BJ)": -11.7, "r²SCAN-D4": -13.7, "ωB97M(2)": -11.8, "CCSD(T)": -10.6}, "spread_across_methods_in_powers_of_ten": 3.7, "in_ωB97M-V": {"set_by": "the products' parting", "ΔH_kJ_per_mol": 249, "log10_of_the_prefactor_of_exp(−ΔH/RT)_per_s": 17.4}}, "300 °C": {"log10_of_the_rate_per_s": {"ωB97M-V": -5.3, "PBE0-D3(BJ)": -6.7, "r²SCAN-D4": -8.3, "ωB97M(2)": -6.8, "CCSD(T)": -5.8}, "spread_across_methods_in_powers_of_ten": 3.0, "in_ωB97M-V": {"set_by": "the products' parting", "ΔH_kJ_per_mol": 248, "log10_of_the_prefactor_of_exp(−ΔH/RT)_per_s": 17.3}}, "400 °C": {"log10_of_the_rate_per_s": {"ωB97M-V": -2.0, "PBE0-D3(BJ)": -3.2, "r²SCAN-D4": -4.6, "ωB97M(2)": -3.2, "CCSD(T)": -2.4}, "spread_across_methods_in_powers_of_ten": 2.6, "in_ωB97M-V": {"set_by": "the products' parting", "ΔH_kJ_per_mol": 248, "log10_of_the_prefactor_of_exp(−ΔH/RT)_per_s": 17.3}}}, "species": [{"species": "ReCl5", "name": "rhenium pentachloride", "formula": "Cl5Re", "spin": "triplet", "⟨S²⟩_in_ωB97M-V": 2.014, "spins_tried": ["singlet", "triplet"], "electronic_energies_of_other_low_spins_over_this_one_kJ_per_mol": {"broken-symmetry singlet (a mixture of spins, with ⟨S²⟩ = 1.00 in ωB97M-V)": {"ωB97M-V": 30.5, "PBE0-D3(BJ)": 28.9, "r²SCAN-D4": 27.1, "ωB97M(2)": 27.6}}, "starts_relaxed": {"by the learned potential": 34, "by DFT, until clearly higher": 11}, "in_PBE0-D3(BJ)": {"bonds_to_the_centre": [{"ligand": "Cl", "count": 2, "distances_Å": {"Re–Cl": 2.298}, "bond_order": 0.79, "relaxed_force_constant_N_per_m": 221, "ligand's_intrinsic_charge_e": -0.36}, {"ligand": "Cl", "count": 3, "distances_Å": {"Re–Cl": 2.199}, "bond_order": 1.02, "relaxed_force_constant_N_per_m": 303, "ligand's_intrinsic_charge_e": -0.17}], "angles_degrees": {"Cl–Re–Cl": [90, 120, 180]}, "centre's_charge_e": {"intrinsic": 1.23, "Bader": 1.98}, "centre's_intrinsic_spin_population": 1.57, "dipole_moment_D": 0.0, "highest_filled_level_eV": -7.81, "orbital_gap_eV": 3.21, "zero_point_energy_kJ_per_mol": 17.8, "entropy_at_298_K_J_per_mol_K": 405, "strongest_harmonic_infrared_bands_[cm⁻¹,km/mol]": [[152, 2], [161, 6], [364, 142], [434, 123]], "atoms_Å": "Re 0.000 0.000 0.000; Cl 1.354 0.169 1.849; Cl -1.353 -0.168 -1.849; Cl -0.618 2.094 0.261; Cl -1.134 -1.610 0.977; Cl 1.751 -0.484 -1.238"}}, {"species": "ReCl4", "name": "rhenium tetrachloride", "formula": "Cl4Re", "spin": "quartet", "⟨S²⟩_in_ωB97M-V": 3.765, "spins_tried": ["doublet", "quartet"], "electronic_energies_of_other_low_spins_over_this_one_kJ_per_mol": {"doublet": {"ωB97M-V": 18.1, "PBE0-D3(BJ)": 21.0, "r²SCAN-D4": 20.4, "ωB97M(2)": 8.8}}, "starts_relaxed": {"by the learned potential": 34, "by DFT, until clearly higher": 11}, "in_PBE0-D3(BJ)": {"bonds_to_the_centre": [{"ligand": "Cl", "count": 4, "distances_Å": {"Re–Cl": 2.228}, "bond_order": 0.97, "relaxed_force_constant_N_per_m": 265, "ligand's_intrinsic_charge_e": -0.29}], "angles_degrees": {"Cl–Re–Cl": [92, 119]}, "centre's_charge_e": {"intrinsic": 1.15, "Bader": 1.74}, "centre's_intrinsic_spin_population": 2.44, "dipole_moment_D": 0.0, "highest_filled_level_eV": -6.97, "orbital_gap_eV": 3.18, "zero_point_energy_kJ_per_mol": 12.5, "entropy_at_298_K_J_per_mol_K": 388, "strongest_harmonic_infrared_bands_[cm⁻¹,km/mol]": [[383, 113], [420, 82]], "atoms_Å": "Re 0.000 0.000 0.000; Cl 0.534 -1.877 -1.074; Cl -2.088 0.254 0.734; Cl 0.695 1.272 -1.692; Cl 0.851 0.350 2.030"}}, {"species": "Cl", "name": "chlorine atom", "formula": "Cl", "smiles": "[Cl]", "spin": "doublet", "⟨S²⟩_in_ωB97M-V": 0.752}], "notes_on_the_results": {"doubts": ["In ωB97M-V the doublet of ReCl4 is only 18 kJ/mol higher, which is too little to be sure of its spin."]}, "run_times": ["search over shapes, conformers and spins, with the learned potential OrbMol-v2, 2 runs (5 to 6 atoms): 26 to 46 s each on 4 vCPUs (AMD EPYC).", "PBE0-D3(BJ) relaxations and vibrations, in the DFT code, 3 runs (1 to 6 atoms): 5 to 13,997 s each on 4 vCPUs (AMD EPYC, Intel Xeon).", "single points in four functionals, with PBE0's charges and bond orders, in the DFT code, 5 runs (1 to 6 atoms): 7 to 872 s each on 4 vCPUs (AMD EPYC, Intel Xeon).", "PBE0 single points without and with spin–orbit coupling, in the DFT code, 3 runs (2 to 6 atoms): 3 to 299 s each on 4 vCPUs (AMD EPYC).", "CCSD(T) in a triple-zeta basis, and MP2 in a quadruple-zeta one, in the DFT code, 2 runs (5 to 6 atoms): 250 to 882 s each on 16 vCPUs (AMD EPYC).", "CCSD(T) in a triple-zeta basis, and MP2 in a quadruple-zeta one, in the DFT code (1 atoms): 4 s on 4 vCPUs (AMD EPYC).", "PBE0-D3(BJ) single points of the two unrelaxed fragments, in the DFT code (5 atoms): 76 s on 4 vCPUs (AMD EPYC)."]}